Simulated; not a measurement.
{"material": "LaGa₀.₅Sc₀.₅O₃/KNbO₃ on SrSnO₃(001)", "family": "junctions of perovskite oxides", "design": {"substrate": "SrSnO3", "face": "001", "first": "LaGa0.5Sc0.5O3", "second": "KNbO3"}, "junction": "LaGa₀.₅Sc₀.₅O₃/KNbO₃ on SrSnO₃(001)", "structure": "perovskite", "substrate": "SrSnO₃", "face": "(001)", "method": {"program": "dft", "version": "0.2.0 for most permittivities and relaxations of superlattices", "settings": "PAW at 520 eV. Each layer is relaxed in r²SCAN as a strained bulk crystal. Its band edges are those of a dielectric-dependent hybrid, which is PBE0 with its share of exact exchange set once to the inverse of the layer's electronic permittivity in r²SCAN. r²SCAN adds the shifts from a finer k-mesh and from spin–orbit coupling. The potentials at the atoms of an r²SCAN superlattice line up the two layers, whose middles are held while the interfaces relax, and the barriers are the mean of its two interfaces'."}, "check_against_measurements": {"summary": "The barrier for holes was compared with five measured junctions (Schafranek et al., 2011; Treske et al., 2015; Baniecki et al., 2017; Kim et al., 2019; Hoffmann et al., 2026), which are too few for a verdict. Two of the five are photoemission values that their authors think 0.3 and 0.4 eV too small, and two more junctions were left out since laboratories disagree. Its mean error was 0.58 eV in a value, more than the measured values' mean size of 0.34 eV, and 0.43 eV in a change between two junctions, which beats predicting no change (0.73 eV) only through one of the five. Two barriers calculated as 1.1 eV were measured as 0.16 and 0.30 eV, and one calculated as −0.54 eV as 0.15 eV. HSE06, which hadn't been chosen beforehand, did better on the same five, with 0.37 eV in a value and 0.16 eV in a change. The barrier for electrons did worse than predicting no change, with a mean error of 1.2 eV on six junctions, whose values were derived from valence offsets and gaps, or from tunnelling fits that their authors call underestimates (Kim et al., 2017 and 2019; Cho et al., 2021). Alloys and the gaps are unchecked.", "properties": {"barrier for holes": {"bar": "missed, with too few cases, an error in a change of 0.43 eV, against a bar of 0.35 and 0.73 for predicting no change, and an error in a value of 0.58 eV, against a bar of 0.17", "least_change_taken_as_resolved": "0.75 eV"}}, "failed": {"barrier for electrons": "an error in a change of 0.83 eV, against a bar of 0.13 and 0.27 for predicting no change"}}, "warnings": "An alloy is one small ordered cell, the interfaces are undoped, and the atoms don't vibrate. Whether a layer could be grown, or would relax its strain, separate or take another structure, is untested. Each bulk layer keeps a centre of inversion, so a ferroelectric is calculated unpolarised. The superlattice's free planes can polarise. In five junctions with a titanate, barring their moves in the plane changed the r²SCAN line-up by up to 0.05 eV. Relaxed in the DFT code's r²SCAN, eleven alloys' lattice constants lay from 0.1% below to 0.8% above the interpolated ones, so an alloy's strains can be out by that much. Two B cations in equal amounts are in rock-salt order, whose gap may be far from a random alloy's. The layers share an AO plane at one interface and a BO₂ plane at the other, and the barriers are the mean of the two. Those planes leave no charge even where the cations' valences differ, so any electron gas is left out.", "definitions": "The barrier for electrons is the second layer's conduction edge less the first's, and that for holes is the first's valence edge less the second's. Of the four methods, the last is the result, and the only one that the check against measurements speaks of. The substrate only sets the lattice in the plane. Strain is positive under tension, against a lattice that in an alloy is interpolated linearly between calculated ones.", "barriers_from_the_first_layer_into_the_second_eV": {"r²SCAN": {"electrons": -2.936, "holes": 0.084}, "HSE06": {"electrons": -3.306, "holes": 0.059}, "dielectric-dependent hybrid": {"electrons": -3.374, "holes": -0.193}, "that hybrid with spin–orbit coupling": {"electrons": -3.415, "holes": -0.191}}, "calculated_alignment": "straddling (type I)", "layers": [{"material": "LaGa₀.₅Sc₀.₅O₃", "is_an_ordered_model_of_an_alloy": true, "strains_along_the_cell_vectors_in_the_plane_percent": [1.81, 1.81], "principal_strains_in_the_plane_percent": [1.81, 1.81], "strain_along_the_growth_percent": -1.54, "mean_bonds_A": {"Ga–O": 2.013, "Sc–O": 2.102}, "mean_B_O_B_angles_degrees": {"in the plane": 154.3, "across the plane": 150.8}, "electronic_permittivity_r2scan": 4.63, "share_of_exact_exchange": 0.216, "orbitals_of_the_edges_r2scan": {"valence": {"O 2p": 0.959, "Ga 3d": 0.006, "La 5p": 0.021, "La 5d": 0.008}, "conduction": {"O 2s": 0.022, "O 2p": 0.039, "Ga 4p": 0.017, "Sc 3d": 0.359, "La 5d": 0.267, "La 4f": 0.294}}, "gap_eV": {"r²SCAN": 4.721, "HSE06": 5.988, "dielectric-dependent hybrid": 6.4, "that hybrid with spin–orbit coupling": 6.402}, "structure_before_relaxing_A": {"symbols": ["O", "O", "O", "O", "O", "O", "O", "O", "O", "O", "O", "O", "Ga", "Sc", "Sc", "Ga", "La", "La", "La", "La"], "cell": [[5.723, 0.0, 0.0], [0.0, 5.723, 0.0], [0.0, 0.0, 7.86369]], "positions": [[1.287675, 1.573825, -0.1966], [4.149175, 1.287675, 0.1966], [1.573825, 4.435325, -0.1966], [4.435325, 4.149175, 0.1966], [0.286139, 0.0, 1.965923], [2.575361, 2.8615, 1.965923], [1.287675, 1.573825, 4.128445], [4.149175, 1.287675, 3.735246], [1.573825, 4.435325, 4.128445], [4.435325, 4.149175, 3.735246], [-0.286139, 0.0, 5.897768], [3.147639, 2.8615, 5.897768], [0.0, 0.0, 0.0], [2.8615, 2.8615, 0.0], [0.0, 0.0, 3.931845], [2.8615, 2.8615, 3.931845], [2.8615, 0.0, 1.965923], [0.0, 2.8615, 1.965923], [2.8615, 0.0, 5.897768], [0.0, 2.8615, 5.897768]]}, "structure_after_relaxing_A": {"symbols": ["O", "O", "O", "O", "O", "O", "O", "O", "O", "O", "O", "O", "Ga", "Sc", "Sc", "Ga", "La", "La", "La", "La"], "cell": [[5.723, 0.0, 0.0], [0.0, 5.723, 0.0], [0.006944, 0.0, 7.826923]], "positions": [[1.200593, 1.61978, 7.47058], [4.12037, 1.194474, 0.351739], [1.609574, 4.528526, 7.475183], [4.529351, 4.10322, 0.356343], [0.494, 0.127037, 1.898565], [2.370972, 2.988537, 2.014896], [1.262342, 1.667026, 4.265201], [4.058621, 1.24172, 3.557118], [1.671323, 4.48128, 4.269804], [4.467602, 4.055974, 3.561722], [5.235944, -0.127037, 5.928358], [3.358972, 2.734463, 5.812026], [0.0, 0.0, 0.0], [2.8615, 2.8615, -0.0], [0.003472, 0.0, 3.913461], [2.864972, 2.8615, 3.913461], [2.905325, -0.207814, 1.962979], [-0.040353, 2.653686, 1.950482], [2.824619, 0.207814, 5.863944], [0.047297, 3.069314, 5.87644]]}}, {"material": "KNbO₃", "is_an_ordered_model_of_an_alloy": false, "strains_along_the_cell_vectors_in_the_plane_percent": [1.26, 1.26], "principal_strains_in_the_plane_percent": [1.26, 1.26], "strain_along_the_growth_percent": -0.46, "mean_bonds_A": {"Nb–O": 2.012}, "mean_B_O_B_angles_degrees": {"in the plane": 180.0, "across the plane": 180.0}, "electronic_permittivity_r2scan": 5.8, "share_of_exact_exchange": 0.172, "orbitals_of_the_edges_r2scan": {"valence": {"O 2p": 1.0}, "conduction": {"Nb 4d": 1.0}}, "gap_eV": {"r²SCAN": 1.868, "HSE06": 2.74, "dielectric-dependent hybrid": 2.834, "that hybrid with spin–orbit coupling": 2.796}, "structure_before_relaxing_A": {"symbols": ["O", "O", "O", "O", "O", "O", "O", "O", "O", "O", "O", "O", "Nb", "Nb", "Nb", "Nb", "K", "K", "K", "K"], "cell": [[5.723, 0.0, 0.0], [0.0, 5.723, 0.0], [0.0, 0.0, 7.932362]], "positions": [[1.287675, 1.573825, -0.198337], [4.149175, 1.287675, 0.198337], [1.573825, 4.435325, -0.198337], [4.435325, 4.149175, 0.198337], [0.286109, 0.0, 1.98309], [2.575391, 2.8615, 1.98309], [1.287675, 1.573825, 4.164518], [4.149175, 1.287675, 3.767844], [1.573825, 4.435325, 4.164518], [4.435325, 4.149175, 3.767844], [-0.286109, 0.0, 5.949271], [3.147609, 2.8615, 5.949271], [0.0, 0.0, 0.0], [2.8615, 2.8615, 0.0], [0.0, 0.0, 3.966181], [2.8615, 2.8615, 3.966181], [2.8615, 0.0, 1.98309], [0.0, 2.8615, 1.98309], [2.8615, 0.0, 5.949271], [0.0, 2.8615, 5.949271]]}, "structure_after_relaxing_A": {"symbols": ["O", "O", "O", "O", "O", "O", "O", "O", "O", "O", "O", "O", "Nb", "Nb", "Nb", "Nb", "K", "K", "K", "K"], "cell": [[5.723, 0.0, 0.0], [0.0, 5.723, 0.0], [0.0, 0.0, 7.955222]], "positions": [[1.430744, 1.430753, 7.954937], [4.292244, 1.430747, 0.000285], [1.430756, 4.292253, 7.954937], [4.292256, 4.292247, 0.000285], [0.000413, -2e-06, 1.988806], [2.861087, 2.861498, 1.988806], [1.430744, 1.430753, 3.977896], [4.292244, 1.430747, 3.977326], [1.430756, 4.292253, 3.977896], [4.292256, 4.292247, 3.977326], [5.722587, 2e-06, 5.966417], [2.861913, 2.861502, 5.966417], [0.0, 0.0, 0.0], [2.8615, 2.8615, 0.0], [0.0, 0.0, 3.977611], [2.8615, 2.8615, 3.977611], [2.861495, -1e-06, 1.988806], [5e-06, 2.861499, 1.988806], [2.861505, 1e-06, 5.966417], [-5e-06, 2.861501, 5.966417]]}}], "superlattice": {"thicknesses_A": {"KNbO₃": 21.9, "LaGa₀.₅Sc₀.₅O₃": 25.4}, "atoms_held": [1, 3, 6, 8, 11, 14, 17, 20, 23, 26, 29, 31, 34, 36, 39, 42, 45, 48, 51, 53, 56, 59, 63, 66, 70, 73, 76, 79, 82, 85, 89, 92, 95, 98, 102, 105, 108, 111, 115, 118], "structure_before_relaxing_A": {"symbols": ["O", "O", "O", "O", "O", "O", "O", "O", "O", "O", "O", "O", "O", "O", "O", "O", "O", "O", "O", "O", "O", "O", "O", "O", "O", "O", "O", "O", "O", "O", "O", "O", "O", "Nb", "Nb", "Nb", "Nb", "Nb", "Nb", "Nb", "Nb", "Nb", "Nb", "Nb", "K", "K", "K", "K", "K", "K", "K", "K", "K", "K", "K", "O", "O", "O", "O", "O", "O", "O", "O", "O", "O", "O", "O", "O", "O", "O", "O", "O", "O", "O", "O", "O", "O", "O", "O", "O", "O", "O", "O", "O", "O", "O", "O", "O", "O", "O", "O", "O", "O", "O", "Ga", "Ga", "Ga", "Sc", "Sc", "Sc", "Sc", "Sc", "Sc", "Sc", "Ga", "Ga", "Ga", "La", "La", "La", "La", "La", "La", "La", "La", "La", "La", "La", "La", "La"], "cell": [[5.723, 0.0, 0.0], [0.0, 5.723, 0.0], [0.022568, 0.0, 47.31436]], "positions": [[1.453312, 1.430753, 47.314075], [1.430744, 1.430753, 7.954937], [1.430744, 1.430753, 15.910159], [4.292244, 1.430747, 7.955507], [4.292244, 1.430747, 15.910729], [1.453324, 4.292253, 47.314075], [1.430756, 4.292253, 7.954937], [1.430756, 4.292253, 15.910159], [4.292256, 4.292247, 7.955507], [4.292256, 4.292247, 15.910729], [5.723413, 5.722998, 1.988806], [5.723413, 5.722998, 9.944028], [5.723413, 5.722998, 17.89925], [2.861087, 2.861498, 1.988806], [2.861087, 2.861498, 9.944028], [2.861087, 2.861498, 17.89925], [1.430744, 1.430753, 3.977896], [1.430744, 1.430753, 11.933118], [1.430744, 1.430753, 19.88834], [4.292244, 1.430747, 3.977326], [4.292244, 1.430747, 11.932548], [4.292244, 1.430747, 19.88777], [1.430756, 4.292253, 3.977896], [1.430756, 4.292253, 11.933118], [1.430756, 4.292253, 19.88834], [4.292256, 4.292247, 3.977326], [4.292256, 4.292247, 11.932548], [4.292256, 4.292247, 19.88777], [5.722587, 2e-06, 5.966417], [5.722587, 2e-06, 13.921639], [2.861913, 2.861502, 5.966417], [2.861913, 2.861502, 13.921639], [2.861913, 2.861502, 21.876861], [0.0, 0.0, -0.0], [5.723, 0.0, 7.955222], [5.723, 0.0, 15.910444], [2.8615, 2.8615, 7.955222], [2.8615, 2.8615, 15.910444], [5.723, 0.0, 3.977611], [5.723, 0.0, 11.932833], [5.723, 0.0, 19.888055], [2.8615, 2.8615, 3.977611], [2.8615, 2.8615, 11.932833], [2.8615, 2.8615, 19.888055], [2.861495, 5.722999, 1.988806], [2.861495, 5.722999, 9.944028], [2.861495, 5.722999, 17.89925], [5.723005, 2.861499, 1.988806], [5.723005, 2.861499, 9.944028], [5.723005, 2.861499, 17.89925], [2.861505, 1e-06, 5.966417], [2.861505, 1e-06, 13.921639], [5.722995, 2.861501, 5.966417], [5.722995, 2.861501, 13.921639], [5.722995, 2.861501, 21.876861], [1.195385, 1.61978, 23.477248], [1.202329, 1.61978, 31.304172], [1.209273, 1.61978, 39.131094], [4.122106, 1.194474, 24.18533], [4.12905, 1.194474, 32.012254], [4.135994, 1.194474, 39.839176], [4.12037, 1.194474, 0.351739], [1.604366, 4.528526, 23.481852], [1.61131, 4.528526, 31.308774], [1.618254, 4.528526, 39.135698], [4.531087, 4.10322, 24.189934], [4.538031, 4.10322, 32.016858], [4.544975, 4.10322, 39.84378], [4.529351, 4.10322, 0.356343], [0.495736, 0.127037, 25.732156], [0.50268, 0.127037, 33.559079], [0.509624, 0.127037, 41.386002], [2.372708, 2.988537, 25.848487], [2.379652, 2.988537, 33.67541], [2.386596, 2.988537, 41.502333], [1.264078, 1.667026, 28.098792], [1.271022, 1.667026, 35.925715], [1.277966, 1.667026, 43.752638], [4.060357, 1.24172, 27.390709], [4.067301, 1.24172, 35.217632], [4.074245, 1.24172, 43.044556], [1.673059, 4.48128, 28.103395], [1.680003, 4.48128, 35.930318], [1.686947, 4.48128, 43.757241], [4.469338, 4.055974, 27.395313], [4.476282, 4.055974, 35.222236], [4.483226, 4.055974, 43.049159], [5.230736, 5.595963, 21.935026], [5.23768, 5.595963, 29.761949], [5.244624, 5.595963, 37.588872], [5.251568, 5.595963, 45.415796], [3.360708, 2.734463, 29.645617], [3.367652, 2.734463, 37.47254], [3.374596, 2.734463, 45.299463], [5.724736, 0.0, 23.833591], [5.73168, 0.0, 31.660514], [5.738624, 0.0, 39.487437], [2.863236, 2.8615, 23.833591], [2.87018, 2.8615, 31.660514], [2.877124, 2.8615, 39.487437], [2.8615, 2.8615, 0.0], [5.728208, 0.0, 27.747052], [5.735152, 0.0, 35.573975], [5.742096, 0.0, 43.400898], [2.866708, 2.8615, 27.747052], [2.873652, 2.8615, 35.573975], [2.880596, 2.8615, 43.400898], [2.907061, 5.515186, 25.79657], [2.914005, 5.515186, 33.623493], [2.920949, 5.515186, 41.450416], [5.684383, 2.653686, 25.784073], [5.691327, 2.653686, 33.610996], [5.698271, 2.653686, 41.43792], [2.819411, 0.207814, 21.870612], [2.826355, 0.207814, 29.697536], [2.833299, 0.207814, 37.524458], [2.840243, 0.207814, 45.351382], [0.049033, 3.069314, 29.710031], [0.055977, 3.069314, 37.536954], [0.062921, 3.069314, 45.363877]]}, "structure_after_relaxing_A": {"symbols": ["O", "O", "O", "O", "O", "O", "O", "O", "O", "O", "O", "O", "O", "O", "O", "O", "O", "O", "O", "O", "O", "O", "O", "O", "O", "O", "O", "O", "O", "O", "O", "O", "O", "Nb", "Nb", "Nb", "Nb", "Nb", "Nb", "Nb", "Nb", "Nb", "Nb", "Nb", "K", "K", "K", "K", "K", "K", "K", "K", "K", "K", "K", "O", "O", "O", "O", "O", "O", "O", "O", "O", "O", "O", "O", "O", "O", "O", "O", "O", "O", "O", "O", "O", "O", "O", "O", "O", "O", "O", "O", "O", "O", "O", "O", "O", "O", "O", "O", "O", "O", "O", "Ga", "Ga", "Ga", "Sc", "Sc", "Sc", "Sc", "Sc", "Sc", "Sc", "Ga", "Ga", "Ga", "La", "La", "La", "La", "La", "La", "La", "La", "La", "La", "La", "La", "La"], "cell": [[5.723, 0.0, 0.0], [0.0, 5.723, 0.0], [0.022568, 0.0, 47.31436]], "positions": [[1.368675, 1.440385, 46.924095], [1.430744, 1.430753, 7.954937], [1.389376, 1.41651, 15.89569], [4.292244, 1.430747, 7.955507], [4.254952, 1.44784, 15.929938], [1.437303, 4.400326, 46.916871], [1.430756, 4.292253, 7.954937], [1.394465, 4.302893, 15.892139], [4.292256, 4.292247, 7.955507], [4.248157, 4.275739, 15.933312], [5.854006, 5.71842, 1.97232], [5.723413, 5.722998, 9.944028], [5.760835, 5.694455, 17.901831], [2.748387, 2.83225, 2.069207], [2.861087, 2.861498, 9.944028], [2.766462, 2.833676, 17.893473], [1.408985, 1.402117, 4.036576], [1.430744, 1.430753, 11.933118], [1.4566, 1.345931, 20.027382], [4.322832, 1.398637, 3.957163], [4.292244, 1.430747, 11.932548], [4.286607, 1.386081, 19.78326], [1.430287, 4.285143, 4.035597], [1.430756, 4.292253, 11.933118], [1.48898, 4.309167, 20.036582], [4.278797, 4.282536, 3.954776], [4.292256, 4.292247, 11.932548], [4.276386, 4.278205, 19.818044], [5.702336, -0.013678, 5.975487], [5.722587, 2e-06, 13.921639], [2.875143, 2.839422, 5.993267], [2.861913, 2.861502, 13.921639], [3.061114, 2.708937, 21.759563], [-0.058512, 0.038075, 0.059186], [5.723, 0.0, 7.955222], [5.881167, 0.001224, 15.914833], [2.8615, 2.8615, 7.955222], [3.008987, 2.863541, 15.90262], [5.733559, 0.16408, 4.03014], [5.723, 0.0, 11.932833], [5.696663, 0.144486, 19.912752], [2.847102, 3.042278, 3.957035], [2.8615, 2.8615, 11.932833], [2.881168, 3.018455, 19.874243], [2.867978, 5.798724, 2.019236], [2.861495, 5.722999, 9.944028], [2.891785, 5.761425, 17.869571], [5.697999, 2.919059, 2.025718], [5.723005, 2.861499, 9.944028], [5.763725, 2.896846, 17.886413], [2.867121, 0.043734, 5.996133], [2.861505, 1e-06, 13.921639], [5.715701, 2.906111, 5.995783], [5.722995, 2.861501, 13.921639], [5.740001, 2.950349, 21.944294], [1.389978, 1.45756, 23.630021], [1.202329, 1.61978, 31.304172], [1.213378, 1.616764, 39.122485], [4.208469, 1.229768, 24.082335], [4.12905, 1.194474, 32.012254], [4.13843, 1.196537, 39.828167], [4.321924, 1.402993, 0.019167], [1.672803, 4.549403, 23.566996], [1.61131, 4.528526, 31.308774], [1.6168, 4.523077, 39.129192], [4.487323, 4.208804, 24.16425], [4.538031, 4.10322, 32.016858], [4.540816, 4.104127, 39.835456], [4.361287, 4.316768, 0.028485], [0.47356, 0.099828, 25.769135], [0.50268, 0.127037, 33.559079], [0.506849, 0.125563, 41.350647], [2.397786, 3.004012, 25.857961], [2.379652, 2.988537, 33.67541], [2.393472, 2.985689, 41.484912], [1.271891, 1.683101, 28.090728], [1.271022, 1.667026, 35.925715], [1.230819, 1.696464, 43.70164], [4.070844, 1.258383, 27.381192], [4.067301, 1.24172, 35.217632], [4.040296, 1.206656, 43.046853], [1.694554, 4.498434, 28.108328], [1.680003, 4.48128, 35.930318], [1.723153, 4.520296, 43.696464], [4.495331, 4.047381, 27.398536], [4.476282, 4.055974, 35.222236], [4.516854, 4.01485, 43.056532], [5.434291, 5.702271, 21.818606], [5.23762, 5.60023, 29.767255], [5.244624, 5.595963, 37.588872], [5.316052, 5.658903, 45.328385], [3.36679, 2.736977, 29.650093], [3.367652, 2.734463, 37.47254], [3.297498, 2.751193, 45.258638], [5.791043, -0.024393, 23.862142], [5.73168, 0.0, 31.660514], [5.737203, -0.002461, 39.468059], [2.858194, 2.873111, 23.861936], [2.87018, 2.8615, 31.660514], [2.87821, 2.858377, 39.473314], [2.848119, 2.919121, 0.012216], [5.730243, 0.011857, 27.752416], [5.735152, 0.0, 35.573975], [5.757594, -0.023336, 43.343236], [2.883952, 2.878807, 27.752895], [2.873652, 2.8615, 35.573975], [2.85403, 2.853625, 43.375191], [2.899573, 5.557863, 25.786895], [2.914005, 5.515186, 33.623493], [2.919271, 5.503325, 41.425887], [5.69839, 2.682201, 25.749337], [5.691327, 2.653686, 33.610996], [5.698282, 2.640167, 41.416066], [2.85643, 0.19096, 22.057261], [2.827649, 0.214902, 29.699], [2.833299, 0.207814, 37.524458], [2.870792, 0.173104, 45.311994], [0.054917, 3.075337, 29.698562], [0.055977, 3.069314, 37.536954], [-0.013915, 2.980324, 45.335267]]}}, "run_times": ["r²SCAN relaxation of a strained layer in the DFT code, 4 runs (20 atoms): 36 to 115 s each on 16 vCPUs (AMD EPYC, Intel Xeon).", "r²SCAN bands and permittivity of a strained layer in the DFT code, 2 runs (20 atoms): 104 to 183 s each on 16 vCPUs (Intel Xeon).", "r²SCAN, HSE06, dielectric-dependent hybrid and spin–orbit levels of a strained layer in the DFT code, 2 runs (20 atoms): 164 to 193 s each on 16 vCPUs (Intel Xeon).", "r²SCAN relaxation of the superlattice (120 atoms): 307 s on 16 vCPUs (Intel Xeon)."]}